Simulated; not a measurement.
{"formula": "SiC", "space_group": "P6_3mc", "property": "a dopant's or impurity's charge states, levels and formation energy", "of": {"defect": "interstitial K"}, "series": ["Guests between the atoms in SiC (P6_3mc)", "K between the atoms in different crystals"], "results": {"r²SCAN": {"method": {"name": "r²SCAN supercell at one k-point, searched from several starting structures in PBEsol, with more supplied afterwards, corrected for its size, and set against HSE06's band edges, with the energies of the states that are stable or nearly so from a larger supercell of 184 atoms", "program": "VASP 6.6.1 for the supercells and the alignment of the band edges, and our DFT code for the host's permittivities, gap in HSE06 and competing phases, with our own scripts for the search, the relaxations and the size correction", "known_error": "As it's run here, against 10 measured levels of interstitials (all in Si or Ge), this method was 0.08 eV off on average, or 7% of the gap (18% at worst), where guessing mid-gap is 27% off. Any that it didn't find in the gap (2) count as at its edge. That passed our mark. The tests of the method as it's run here weren't blind: the calculation, and our rules for which values count, were refined after results on those cases had been seen, though nothing was fitted to them. Formation energies were checked only for 8 interstitial 3d metals in Si, and were 0.43 eV (16%) from measured ones on average, and mostly too low.", "formation_energies": "They are VASP's, all raised by 0.01 eV, which is our DFT code's difference from it on single points at a charge of +1, each with its own elements. That is because VASP's PAW files here are lighter."}, "values": {"host_band_gap_in_HSE06_eV": 3.14, "stable_charges": [3, 2, 1], "further_charges_may_be_stable": true, "transition_levels": [{"charges": "+3/+2", "above_valence_band_eV": 0.12, "below_conduction_band_eV": 3.01}, {"charges": "+2/+1", "above_valence_band_eV": 1.16, "below_conduction_band_eV": 1.98}], "formation_energy_with_fermi_level_at_valence_band_top_eV": {"+3": 9.01, "+2": 9.14, "+1": 10.3}, "formation_energy_with_fermi_level_in_mid_gap_eV": 11.87, "growth_for_these_energies": {"favours_the_defect": "most", "chemical_potentials_from_elements_at_0_K_eV": {"K": 0.0}, "in_equilibrium_with": ["elemental K"]}, "unpaired_electrons": {"+3": 0, "+2": 1, "+1": 0}, "capture_of_a_carrier": {"charge_before": 2, "captures": "electron", "zero_phonon_line_eV": 1.98, "relaxation_energy_eV": 0.61, "mean_phonon_energy_meV": 75, "huang_rhys_factor": 8.1, "classical_barrier_to_nonradiative_capture_eV": 0.77, "emission_peak_if_radiative_eV": 1.37, "emission_width_at_300_K_eV": 0.53}}, "bader_charges": {"method": "Bader's partition of r²SCAN's density in our DFT code, on VASP's structures and spins, in units of e. They are usually much smaller than formal charges.", "by_the_cell's_charge": {"+3": {"guest": 0.6, "nearest_neighbours": [{"element": "Si", "count": 1, "mean_charge": 2.96, "in_the_perfect_crystal": 2.9}, {"element": "C", "count": 1, "mean_charge": -1.95, "in_the_perfect_crystal": -2.89}]}, "+2": {"guest": 0.58, "nearest_neighbours": [{"element": "Si", "count": 1, "mean_charge": 2.96, "in_the_perfect_crystal": 2.9}, {"element": "C", "count": 1, "mean_charge": -2.31, "in_the_perfect_crystal": -2.89}]}, "+1": {"guest": 0.56, "nearest_neighbours": [{"element": "Si", "count": 1, "mean_charge": 2.95, "in_the_perfect_crystal": 2.9}, {"element": "C", "count": 4, "mean_charge": -2.86, "in_the_perfect_crystal": -2.89}]}, "−1": {"guest": 0.53, "nearest_neighbours": [{"element": "Si", "count": 3, "mean_charge": 2.5, "in_the_perfect_crystal": 2.9}, {"element": "C", "count": 4, "mean_charge": -2.85, "in_the_perfect_crystal": -2.89}]}}}, "second_code": {"method": "Our DFT code repeated the stable states in r²SCAN as single points on VASP's structures and spins, with its own PAW files and its own energies of the elements. It then searched each for a lower electronic state, with the spin free and the atoms held. The structures, the band edges, any change in a larger supercell and any hydrogen-like estimate are taken from the first calculation, so those aren't checked.", "levels_above_valence_band": {"(+3/+2)": {"VASP_eV": 0.12, "dft_eV": 0.14, "difference_as_percent_of_the_gap": 0.5}, "(+2/+1)": {"VASP_eV": 1.16, "dft_eV": 1.15, "difference_as_percent_of_the_gap": -0.4}}, "formation_energy_from_the_elements_in_mid_gap": {"VASP_eV": 11.86, "dft_eV": 11.87, "difference_as_percent": 0.1}, "search_by_charge": {"+3": "It found no state more than 0.05 eV lower.", "+2": "It found no state more than 0.05 eV lower.", "+1": "It found no state more than 0.05 eV lower.", "−1": "It found no state more than 0.05 eV lower."}}, "g0w0": {"method": "Our DFT code ran G₀W₀ from r²SCAN, without spin–orbit coupling, on the host's own cell, with a k-mesh of 6×6×2, and on the defect's closed shells, with the supercell's 96 sites and one k-point. A closed shell's quasiparticle gives the level with the atoms held, and our own code corrects that for the cell's size, taking its charge as a point. VASP's energy of the relaxation that follows is added where an electron leaves, and subtracted where one arrives. A level that takes several electrons at once is the mean of its steps. These levels weren't converged in the cell's size or checked against measurements, and a d or f level can depend strongly on the functional from which G₀W₀ starts.", "host's_gap_eV": 3.47, "levels": {"(+3/+2)": {"r²SCAN's_level_as_percent_of_HSE06's_gap": 4, "G₀W₀'s_level_above_its_valence_band_eV": 0.16, "as_percent_of_its_gap": 5, "steps": [{"from_charge": 3, "to_charge": 2, "G₀W₀'s_level_with_the_atoms_held_eV": 0.38, "r²SCAN's_relaxation_energy_in_the_first_supercell_eV": 0.34, "change_in_a_larger_supercell_eV": 0.12}]}, "(+2/+1)": {"r²SCAN's_level_as_percent_of_HSE06's_gap": 37, "G₀W₀'s_level_above_its_valence_band_eV": 1.02, "as_percent_of_its_gap": 29, "steps": [{"from_charge": 1, "to_charge": 2, "G₀W₀'s_level_with_the_atoms_held_eV": 0.12, "r²SCAN's_relaxation_energy_in_the_first_supercell_eV": 0.56, "change_in_a_larger_supercell_eV": 0.34}]}}}}, "HSE06": {"method": {"name": "HSE06 supercell at one k-point, with the atoms relaxed from where r²SCAN left them after a search in PBEsol, and from the structures that were supplied afterwards, and corrected for its size, with r²SCAN's changes of energy in a larger supercell of 184 atoms", "program": "Our DFT code, after the semilocal runs in VASP 6.6.1, with our own scripts for the search, the relaxations and the size correction", "known_error": "As it's run here, against 9 measured levels of interstitials (all in Si or Ge), this method was 0.13 eV off on average, or 12% of the gap (28% at worst), where guessing mid-gap is 26% off. Any that it didn't find in the gap (2) count as at its edge. That missed our pass mark, since it lacked over a fifth of the levels. It gave no value for 1 more. The tests of the method as it's run here weren't blind: the calculation, and our rules for which values count, were refined after results on those cases had been seen, though nothing was fitted to them."}, "values": {"host_band_gap_eV": 3.14, "stable_charges": [2, 1], "further_charges_may_be_stable": true, "transition_levels": [{"charges": "+2/+1", "above_valence_band_eV": 0.97, "below_conduction_band_eV": 2.17}], "capture_of_a_carrier": {"charge_before": 2, "captures": "electron", "zero_phonon_line_eV": 2.17, "relaxation_energy_eV": 0.74, "mean_phonon_energy_meV": 77, "huang_rhys_factor": 9.6, "classical_barrier_to_nonradiative_capture_eV": 0.69, "emission_peak_if_radiative_eV": 1.43, "emission_width_at_300_K_eV": 0.59}}}, "DD-RSH-CAM": {"method": {"name": "DD-RSH-CAM supercell at one k-point, with the atoms relaxed from where r²SCAN left them after a search in PBEsol, and from the structures that were supplied afterwards, and corrected for its size, with r²SCAN's changes of energy in a larger supercell of 184 atoms", "program": "Our DFT code, after the semilocal runs in VASP 6.6.1, with our own scripts for the search, the relaxations and the size correction", "known_error": "As it's run here, against 9 measured levels of interstitials (all in Si or Ge), this method was 0.23 eV off on average, or 20% of the gap (54% at worst), and mostly too high, where guessing mid-gap is 26% off. Any that it didn't find in the gap (2) count as at its edge. That missed our pass mark, since it lacked over a fifth of the levels. It gave no value for 1 more. The tests of the method as it's run here weren't blind: the calculation, and our rules for which values count, were refined after results on those cases had been seen, though nothing was fitted to them."}, "values": {"host_band_gap_eV": 3.34, "stable_charges": [3, 2, 1], "further_charges_may_be_stable": true, "transition_levels": [{"charges": "+3/+2", "above_valence_band_eV": 0.12, "below_conduction_band_eV": 3.22}, {"charges": "+2/+1", "above_valence_band_eV": 1.12, "below_conduction_band_eV": 2.21}], "capture_of_a_carrier": {"charge_before": 2, "captures": "electron", "zero_phonon_line_eV": 2.21, "relaxation_energy_eV": 0.74, "mean_phonon_energy_meV": 76, "huang_rhys_factor": 9.7, "classical_barrier_to_nonradiative_capture_eV": 0.73, "emission_peak_if_radiative_eV": 1.47, "emission_width_at_300_K_eV": 0.59}}}}, "agreement": "The functionals r²SCAN, HSE06 and DD-RSH-CAM agree that this defect can turn positive (a donor level), but not on its charges: in r²SCAN and DD-RSH-CAM it is stable at a charge of +3, +2 and +1; in HSE06 at +2 and +1. A level counts here however deep it is, and needn't dope the crystal. Further charges may be stable in each. Of the levels that can be compared, (+2/+1) differs most: r²SCAN, HSE06 and DD-RSH-CAM put it 37%, 31% and 34% of the way up their gaps, and differ by 6% of the gap. These results aren't independent: they share the structures that were supplied, the hybrids otherwise start from r²SCAN's structures and spins, or from each other's, and try no other charge, and r²SCAN takes HSE06's band edges.", "formation_energy_from_the_elements_in_mid_gap": {"about": "The guest comes from its element at 0 K, and any atom that it replaces returns to its own, so no compound limits their chemical potentials. The Fermi level is in the middle of HSE06's gap, and each method has its own lowest charge there. The elements have r²SCAN's structures and magnetic orders in each method, but for weak moments and moves worth under 0.05 eV, and any change that r²SCAN found in a larger supercell is added in each. Unless it's noted otherwise, the r²SCAN and rev-vdW-DF2 values are VASP's, shifted by our DFT code's difference from it on single points in r²SCAN. The HSE06 value comes from the same code and supercells as its levels, with no dispersion forces. The rev-vdW-DF2 value comes from single points in VASP on r²SCAN's structures and spins, at each charge within 0.5 eV of the lowest in r²SCAN. HSE06's and rev-vdW-DF2's formation energies haven't been checked against measurements.", "r²SCAN": {"program": "VASP, shifted towards our DFT code", "charge": 1, "energy_eV": 11.87}, "HSE06": {"program": "our DFT code", "charge": 1, "energy_eV": 12.0, "by_charge_with_fermi_level_at_valence_band_top_eV": {"+2": 9.46, "+1": 10.43}}, "rev-vdW-DF2": {"program": "VASP, shifted towards our DFT code", "charge": 1, "energy_eV": 11.61}, "agreement": {"on_the_sign": "they agree", "spread_eV": 0.39, "spread_as_percent_of_the_mean_size": 3}}, "explaining_quantities": {"about": "These are for the first supercell, and the charges that came out stable, except those whose energy is only an estimate. Each functional relaxes from the last one's structure, and stops once it's predicted to gain under 8 meV more (16 in r²SCAN, after its first step), so distances may be a few hundredths of an Å off its own minimum, or still the last one's. One k-point can split bonds that should be equal, by as much as 6% for a soft centre in a narrow gap, and so a splitting of that size doesn't show a real distortion. A guest's move off its site may be false too. Orbitals are Kohn–Sham ones at the supercell's one k-point, which misses the band edges, and count from that functional's own valence-band top with no correction for the cell's charge, so they aren't transition levels. The nearest atoms needn't all be bonded.", "host_band_edges_on_r²SCAN's_structure_with_the_mean_potentials_aligned": {"r²SCAN": {"valence_band_top_eV": 0.0, "conduction_band_bottom_eV": 2.61}, "HSE06": {"valence_band_top_eV": -0.48, "conduction_band_bottom_eV": 2.66}}, "host_static_permittivity_in_r²SCAN_principal_values": [9.8, 9.8, 10.4], "r²SCAN": {"moments_and_shares": "within VASP's atomic spheres", "by_charge": {"+3": {"nearest_atoms_Å": {"C": [1.96, 2.49, 2.49], "Si": [2.18]}, "largest_move_of_a_host_atom_Å": 1.26, "the_cell's_moment_μB": 0, "highest_filled_orbital": {"eV": -0.28, "percent_on_the_guest": 0}, "lowest_empty_orbital": {"eV": 0.6, "percent_on_the_guest": 21}}, "+2": {"nearest_atoms_Å": {"C": [2.02, 2.49, 2.49, 2.5], "Si": [2.16]}, "largest_move_of_a_host_atom_Å": 1.26, "the_cell's_moment_μB": 1, "moment_on_the_guest_μB": 0.12, "highest_filled_orbital": {"eV": 0.06, "percent_on_the_guest": 12}, "lowest_empty_orbital": {"eV": 1.44, "percent_on_the_guest": 21}}, "+1": {"nearest_atoms_Å": {"C": [2.08, 2.49, 2.5, 2.5], "Si": [2.15]}, "largest_move_of_a_host_atom_Å": 1.26, "the_cell's_moment_μB": 0, "highest_filled_orbital": {"eV": 0.44, "percent_on_the_guest": 12}, "lowest_empty_orbital": {"eV": 2.76, "percent_on_the_guest": 9}}, "-1": {"is_settled": false, "nearest_atoms_Å": {"C": [2.13, 2.44, 2.52, 2.52], "Si": [2.16, 2.58, 2.59]}, "largest_move_of_a_host_atom_Å": 1.25, "the_cell's_moment_μB": 0, "highest_filled_orbital": {"eV": 1.79, "percent_on_the_guest": 3}, "lowest_empty_orbital": {"eV": 2.99, "percent_on_the_guest": 10}}}}, "HSE06": {"moments_and_shares": "Hirshfeld's and Voronoi's, in our DFT code", "by_charge": {"+2": {"nearest_atoms_Å": {"C": [2.02, 2.49, 2.5, 2.51], "Si": [2.17]}, "largest_move_of_a_host_atom_Å": 1.26, "the_cell's_moment_μB": 1, "moment_on_the_guest_μB": 0.07, "highest_filled_orbital": {"eV": 0.04, "percent_on_the_guest": 4}, "lowest_empty_orbital": {"eV": 1.98, "percent_on_the_guest": 6}}, "+1": {"nearest_atoms_Å": {"C": [2.09, 2.49, 2.5, 2.5], "Si": [2.15]}, "largest_move_of_a_host_atom_Å": 1.26, "the_cell's_moment_μB": 0, "highest_filled_orbital": {"eV": 0.38, "percent_on_the_guest": 4}, "lowest_empty_orbital": {"eV": 3.29, "percent_on_the_guest": 2}}, "-1": {"is_settled": false, "nearest_atoms_Å": {"C": [2.13, 2.46, 2.54, 2.54], "Si": [2.16, 2.57, 2.58]}, "largest_move_of_a_host_atom_Å": 1.23, "the_cell's_moment_μB": 0, "highest_filled_orbital": {"eV": 1.98, "percent_on_the_guest": 1}, "lowest_empty_orbital": {"eV": 3.52, "percent_on_the_guest": 2}}}}, "DD-RSH-CAM": {"moments_and_shares": "Hirshfeld's and Voronoi's, in our DFT code", "by_charge": {"+3": {"nearest_atoms_Å": {"C": [1.94, 2.48, 2.48], "Si": [2.17]}, "largest_move_of_a_host_atom_Å": 1.26, "the_cell's_moment_μB": 0, "highest_filled_orbital": {"eV": -0.3, "percent_on_the_guest": 0}, "lowest_empty_orbital": {"eV": 1.58, "percent_on_the_guest": 7}}, "+2": {"nearest_atoms_Å": {"C": [2.02, 2.49, 2.49, 2.5], "Si": [2.16]}, "largest_move_of_a_host_atom_Å": 1.26, "the_cell's_moment_μB": 1, "moment_on_the_guest_μB": 0.07, "highest_filled_orbital": {"eV": 0.01, "percent_on_the_guest": 4}, "lowest_empty_orbital": {"eV": 2.29, "percent_on_the_guest": 6}}, "+1": {"nearest_atoms_Å": {"C": [2.09, 2.49, 2.49, 2.5], "Si": [2.15]}, "largest_move_of_a_host_atom_Å": 1.26, "the_cell's_moment_μB": 0, "highest_filled_orbital": {"eV": 0.34, "percent_on_the_guest": 4}, "lowest_empty_orbital": {"eV": 3.5, "percent_on_the_guest": 2}}, "-1": {"is_settled": false, "nearest_atoms_Å": {"C": [2.13, 2.46, 2.54, 2.54], "Si": [2.16, 2.57, 2.58]}, "largest_move_of_a_host_atom_Å": 1.24, "the_cell's_moment_μB": 0, "highest_filled_orbital": {"eV": 1.97, "percent_on_the_guest": 1}, "lowest_empty_orbital": {"eV": 3.74, "percent_on_the_guest": 2}}}}}, "structure": {"host": {"relaxed_in": "r²SCAN", "relaxed_by": "our DFT code", "cell": {"a": 3.078, "c": 10.077}, "sites": [["Si", "2a", 0, 0, 0], ["Si", "2b", "1/3", "2/3", 0.2501], ["C", "2a", 0, 0, 0.1874], ["C", "2b", "1/3", "2/3", 0.4381]], "starting_structure": "a calculated one from the Alexandria database"}, "defect_in_r²SCAN": {"supercell_vectors_Å": [[0.0, 0.0, 10.077], [9.233, 5.331, 0.0], [0.0, 10.662, 0.0]], "the_16_nearest_atoms_from_the_guest_by_charge_Å": {"+3": [["C", 0.01, 0.02, 1.96], ["Si", 0.0, 0.01, -2.18], ["C", 1.58, -0.9, -1.7], ["C", -1.58, -0.9, -1.7], ["C", 0.0, 1.83, -1.7], ["Si", 0.0, -1.89, 1.84], ["Si", -1.64, 0.96, 1.83], ["Si", 1.65, 0.97, 1.83], ["C", -1.51, -2.61, 0.98], ["C", 1.51, -2.61, 0.98], ["C", -3.03, 0.01, 0.98], ["C", 3.03, 0.01, 0.98], ["C", -1.52, 2.63, 0.98], ["C", 1.52, 2.64, 0.98], ["Si", -1.52, -2.66, -0.94], ["Si", 1.52, -2.66, -0.94]], "+2": [["C", -0.01, 0.0, 2.02], ["Si", -0.01, 0.0, -2.16], ["C", 1.57, -0.92, -1.7], ["C", -0.01, 1.82, -1.69], ["C", -1.59, -0.92, -1.69], ["Si", 1.62, 0.94, 1.86], ["Si", -0.01, -1.89, 1.86], ["Si", -1.64, 0.94, 1.86], ["C", 3.02, 0.0, 0.99], ["C", 1.51, 2.62, 1.0], ["C", 1.5, -2.63, 0.99], ["C", -1.53, 2.62, 1.0], ["Si", 3.06, 0.01, -0.92], ["Si", 1.53, 2.65, -0.92], ["C", -1.52, -2.63, 1.0], ["C", -3.04, 0.0, 1.0]], "+1": [["C", -0.01, 0.0, 2.08], ["Si", -0.01, 0.0, -2.15], ["C", 1.58, -0.91, -1.7], ["C", -1.59, -0.91, -1.69], ["C", -0.01, 1.84, -1.69], ["Si", 0.0, -1.86, 1.87], ["Si", 1.61, 0.93, 1.87], ["Si", -1.62, 0.93, 1.87], ["C", 1.51, -2.63, 0.99], ["C", 3.03, 0.01, 1.0], ["C", 1.52, 2.63, 1.0], ["C", -1.52, -2.63, 0.99], ["Si", 1.52, -2.66, -0.92], ["Si", 3.06, 0.01, -0.92], ["C", -1.53, 2.63, 0.99], ["Si", 1.54, 2.66, -0.92]], "-1, not settled": [["C", -1.67, -0.97, -0.89], ["Si", 1.8, 1.03, 0.6], ["C", 0.89, 0.51, 2.22], ["C", 0.86, 2.33, -0.42], ["C", 2.45, -0.43, -0.42], ["Si", -2.55, 0.36, 0.09], ["Si", -0.96, -2.4, 0.09], ["Si", -0.96, -0.56, -2.49], ["C", 0.72, 0.41, -2.9], ["C", -2.27, 0.43, 2.0], ["C", -0.75, -2.19, 2.0], ["Si", -0.71, 1.34, 2.7], ["Si", 0.81, -1.3, 2.7], ["Si", -0.73, 3.08, 0.18], ["C", -2.29, 2.15, -0.47], ["Si", 2.31, -2.19, 0.18]]}}}, "notes": {"on all the methods": ["Charges from +3 to −1 were calculated, in a supercell of 96 atoms whose images lie 10.1 Å apart. There, at one mean-value k-point, away from Γ, VASP relaxed 56 defect structures with PBEsol, and then, with r²SCAN, the best at each charge that the defect held. A relaxation stops, often at its first step in the second functional, once it is predicted to gain under 4 meV more in the first or 8 meV in the second (16 after its first step), and that gain is counted. One that runs out of steps may have up to 50 meV left. The size correction (after Kumagai and Oba) uses a static permittivity of 9.8 to 10.4 by axis. Of the structures in PBEsol, 36 began from random places, at charges of +1, 0 and −1, and four of these came to no usable end. Where PBEsol left other forms near the best there, the lowest few were relaxed in r²SCAN too. Last, two in PBEsol began from the best structure of a nearby charge. That stage, with its finds carried to nearby charges, lowered the first supercell's own state by 0.06 eV at −1. Since the first supercell's size can decide between close structures, one more of them, at a charge of −1, was relaxed in r²SCAN in a larger one too. No clearly lower state came of that. After all that, four more structures were supplied, since other runs of ours suggested a lower state or a further stable charge. At +3, +2, +1 and 0 there were four that we had reached by relaxations, at this charge or others, from a structure that a separate search of ours by DFT had found for the same defect in another supercell. Each was relaxed in r²SCAN in the first supercell and, if it was sound there, in the larger one, which decides. That lowered r²SCAN's own state by 0.27 eV at +1 and 0.33 eV at 0. At +3 and +2 it gave the only state that the defect holds by itself in r²SCAN. This study's search in PBEsol hadn't reached +3 and +2. Each form that we had reached so was also tried in PBEsol at any nearby charge where it seemed promising, and only the best were supplied.", "But for what was supplied, only its likeliest places and some random ones were calculated, so a lower one may have been missed.", "A guest that takes a host atom's site, and leaves that atom between the others, can count as this defect too, but the search often misses such forms. The values aren't compared with those of the two as separate defects, which may cost less.", "Only the nearest neighbours are listed, so longer bonds may be left out.", "Every value leaves out spin–orbit coupling, which in r²SCAN hardly changes the host's gap.", "The host was relaxed with its symmetry kept. On a coarser k-mesh that both codes took, VASP's gap with the supercell's PAW files differs from our DFT code's in HSE06 by +0.004 eV (+0.1%), and in DD-RSH-CAM by +0.027 eV (+0.8%).", "DD-RSH-CAM's share of exact exchange comes from the electronic permittivity in r²SCAN, and wasn't made self-consistent. Fitted to the screening in the random-phase approximation on r²SCAN's bands, its inverse range is 1.45 Å⁻¹.", "The search can still miss a lower structure. In 91 settled defects of a random sample, twelve further random starting structures at each charge that they held lowered the least energy at some Fermi level by over 0.1 eV in 11, in r²SCAN's first supercell. The median of those falls was 0.4 eV (17% of the gap), and the largest 1.9 eV. Counting unstable charges too, 27 of 424 states fell by over 0.1 eV. This record's values include no such further random structures.", "At a charge of −1, the stage with random starts replaced the search's earlier state, for a gain of under 0.5 eV. That earlier state may not have gone on to any larger supercell or hybrid, where it could be the lower. ", "To scale any error here, 0.1 eV is 3.2% of this crystal's gap in HSE06. The tests and other runs of ours that the methods' notes cite mostly used earlier builds of the programs."], "on r²SCAN": ["Aligned by the mean electrostatic potential, HSE06's valence-band top lies 0.48 eV below r²SCAN's, and its conduction-band bottom 0.05 eV above r²SCAN's, whose gap is 2.61 eV with the supercell's settings. Unless it is said below, a deep level stays put while those edges move, so its depth changes by that edge's shift.", "With r²SCAN, VASP also relaxed the states that are stable or nearly so in a larger supercell, of 184 atoms whose images lie 13.0 Å apart, and corrected them likewise. That changed their energies by −0.28 eV at +3, −0.15 eV at +2, +0.19 eV at +1, +0.24 eV at 0 and −0.01 eV at −1. The results include those changes, while the structures are the first cell's. Any other charge takes the change of the nearest one that was repeated. Counting from the valence-band top, the first cell alone gave (+2/+1) at 0.82 eV; (+1/0) shallow, about 0.048 eV from the conduction-band bottom by a hydrogen-like model. Not all of that is settled. A still larger cell might move (+3/+2), (+2/+1), (+1/−1) and the formation energy by up to as much again, either way.", "At a charge of +1, it has 4 C at 2.08 to 2.50 Å and 1 Si at 2.15 Å, and one Si atom has moved 1.3 Å away from it. At a charge of +2, with one unpaired electron and 49% of the atoms' spin on one C, it has 1 C at 2.02 Å and 1 Si at 2.16 Å, and one Si atom has moved 1.3 Å away from it. At a charge of −1, it has 4 C at 2.13 to 2.52 Å and 3 Si at 2.16 to 2.59 Å, and one Si atom has moved 1.2 Å away from it. At a charge of +3, it has 1 C at 1.96 Å and 1 Si at 2.18 Å, and one Si atom has moved 1.3 Å away from it.", "At a charge of +2 the defect can capture an electron from the conduction-band bottom, which frees 1.98 eV. The atoms then move, by 1.1 amu^½ Å in mass-weighted distance, and give 0.61 eV to phonons, so the emission peaks at 1.37 eV. That relaxation includes its change of −0.07 eV from the first supercell to the larger one in r²SCAN, since that cell changed the two charges' energies unequally. Of the first supercell's 0.68 eV, 0.08 eV is the correction for the cell's size, mostly for the ions' polarisation beyond it. The motion and its forces are only those within the cell. By the forces that set off that motion, the phonons' mean energy is 75 meV, and so the Huang–Rhys factor is 8.1. That makes the band 0.50 eV wide at half its height in the cold, and 0.53 eV at 300 K. The two states' parabolas cross 0.77 eV up, which is the classical barrier to capture without light. Any error in HSE06's gap passes into these energies. Stiff modes rule the phonons' mean energy, so the Huang–Rhys factor is a lower bound. In our tests of an earlier version of this method in GaN, emission peaks were 0.15 to 0.9 eV too low, or 4 to 26% of its gap.", "That near the valence-band top, and at so high a charge, (+3/+2) may not lie in the gap at all, given the error of the correction for the cell's size. At a charge of −1 the defect has more electrons than its kind usually holds. The extra electrons may be trapped on the host's atoms beside it, and no run shows whether they would be lower if trapped far away. The study stops at a charge of +3, though the defect may have more electrons to lose. So a level may be missing, and the formation energy too high where the Fermi level is low.", "A charge more negative than 0 would be unusual for this defect, and isn't counted. Whether a charge more negative than +1 is stable isn't known, since that turns on an energy that this method can't give.", "These numbers aren't settled, and are only for information. With the Fermi level at the valence-band top, the formation energy came out at 16.37 eV at a charge of −1. Counted from the valence-band top, the runs put the level (+1/−1) at 3.04 eV.", "The size correction reaches 2.2 eV in the first supercell, so the energy at a charge of +3 is less sure. The level (+3/+2) lies inside r²SCAN's own valence band, and would leave the gap if it moved with that edge to HSE06's. HSE06 often makes so wide a gap too narrow, by a few tenths of an eV or, in the widest, by over 2 eV, so levels may lie further from one edge or both than is given, and one just inside the true gap may be missed. The edges' error also passes into the formation energies of charged states, and of those with a shallow or localised carrier.", "The chemical potentials rest on energies at 0 K in r²SCAN, by our DFT code, of the elements, the host and any competing phases, each relaxed within its symmetry and searched for lower magnetic states in small cells. Those phases were picked from lists of known and predicted crystals by earlier calculations and learned potentials' estimates, so one may have been missed. Unmeasured cells that seem to be only the host with a little of the guest weren't counted."], "on HSE06": ["Our DFT code then relaxed the perfect cell and seven of the defect's structures in HSE06, on the same lattice. The perfect cell's atoms hardly moved. The valence-band top and the gap of 3.14 eV are HSE06's by our DFT code for the crystal's own cell, whose atoms were relaxed likewise, but on a k-mesh and with its symmetry kept. That hardly changed the gap.", "The study in r²SCAN has these doubts. A charge more negative than 0 would be unusual for this defect, and isn't counted. Whether a charge more negative than +1 is stable isn't known, since that turns on an energy that this method can't give. The hybrid started only from what was supplied, and from that study's structures, so a level beside a charge of −1 isn't settled here either.", "At each structure's end our DFT code searched for a lower electronic state, with the net spin free. The atoms were held in that search, so it can miss a state that is lower only once they have moved. For the states that count it found none more than 0.03 eV lower.", "Last, this hybrid relaxed the defect straight from each supplied structure. At +3, +2 and +1 that gave the state that counts, whose gain on relaxing is from there. At 0 that came to no usable end.", "With r²SCAN, VASP also relaxed the states that are stable or nearly so in a larger supercell, of 184 atoms whose images lie 13.0 Å apart, and corrected them likewise. That changed their energies by −0.28 eV at +3, −0.15 eV at +2, +0.19 eV at +1, +0.24 eV at 0 and −0.01 eV at −1. HSE06 wasn't run in that cell, and its energies at those charges are given the same changes. A still larger cell might move a level by up to as much again, either way. Any other charge takes the change of the nearest one that was repeated.", "As the Fermi level rises through the gap, the defect's charge seems to go from +2 to +1, then −1. (+2/+1) lies 0.97 eV above the valence-band top and 2.17 eV below the conduction-band bottom. (+1/−1) isn't settled, and came out 2.95 eV above the valence-band top and 0.19 eV below the conduction-band bottom. It takes more than one electron at once (negative U), and there the charge 0 lies 0.14 eV higher by a hydrogen-like estimate.", "Counting from the valence-band top, the study from r²SCAN's energies, in the same gap, has (+3/+2) at 0.13 eV; (+2/+1) at 1.16 eV; (+1/−1) at 3.04 eV. Not all of that study's levels are settled.", "At a charge of +1, it has 4 C at 2.09 to 2.50 Å and 1 Si at 2.15 Å, and one Si atom has moved 1.3 Å away from it. At a charge of +2, with one unpaired electron and 40% of the atoms' spin on one C, it has 1 C at 2.02 Å and 1 Si at 2.17 Å, and one Si atom has moved 1.3 Å away from it. At a charge of −1, it has 4 C at 2.13 to 2.54 Å and 3 Si at 2.16 to 2.58 Å, and one Si atom has moved 1.2 Å away from it.", "In HSE06 some of the charge is in a band at a charge of 0, so that state is left out.", "The defect's own relaxation in HSE06 gained 0.02 eV at +3, 0.01 eV at +2, 0.01 eV at +1 and 0.02 eV at −1.", "At a charge of +2 the defect can capture an electron from the conduction-band bottom, which frees 2.17 eV. The atoms then move, by 1.2 amu^½ Å in mass-weighted distance, and give 0.74 eV to phonons, so the emission peaks at 1.43 eV. Of that relaxation, 0.08 eV is the correction for the cell's size, mostly for the ions' polarisation beyond it. The motion and its forces are only those within the cell. By the forces that set off that motion, the phonons' mean energy is 77 meV, and so the Huang–Rhys factor is 9.6. That makes the band 0.56 eV wide at half its height in the cold, and 0.59 eV at 300 K. The two states' parabolas cross 0.69 eV up, which is the classical barrier to capture without light. Any error in HSE06's gap passes into these energies. Stiff modes rule the phonons' mean energy, so the Huang–Rhys factor is a lower bound. This hybrid's light, as it's calculated here, wasn't checked against measurement.", "At a charge of −1 the defect has more electrons than its kind usually holds. The extra electrons may be trapped on the host's atoms beside it, and no run shows whether they would be lower if trapped far away.", "HSE06 often makes so wide a gap too narrow, by a few tenths of an eV or, in the widest, by over 2 eV, so levels may lie further from one edge or both than is given, and one just inside the true gap may be missed.", "The search was cut short on the side of more positive charges, so one that isn't counted may be stable near the valence band.", "The search can miss holes that are trapped on separate anions, and the hybrid was given a further start for them only where its notes say so, on one choice of atoms. So a state with several holes may lie lower than any here, by some tenths of an eV or more, which would move or add levels on the valence band's side."], "on DD-RSH-CAM": ["Our DFT code then relaxed the perfect cell and seven of the defect's structures in DD-RSH-CAM, on the same lattice. The perfect cell's atoms hardly moved. The valence-band top and the gap of 3.34 eV are DD-RSH-CAM's by our DFT code for the crystal's own cell, whose atoms were relaxed likewise, but on a k-mesh and with its symmetry kept. That hardly changed the gap. DD-RSH-CAM's share of exact exchange falls from 100% at short range to 15% at long range, which is the inverse of the crystal's electronic permittivity, and is half way between at 0.3 Å.", "The study in r²SCAN has these doubts. A charge more negative than 0 would be unusual for this defect, and isn't counted. Whether a charge more negative than +1 is stable isn't known, since that turns on an energy that this method can't give. The hybrid started only from what was supplied, and from that study's structures, so a level beside a charge of −1 isn't settled here either.", "At each structure's end our DFT code searched for a lower electronic state, with the net spin free. The atoms were held in that search, so it can miss a state that is lower only once they have moved. For the states that count it found none more than 0.03 eV lower.", "Last, this hybrid relaxed the defect straight from each supplied structure. At +3, +2 and +1 that gave the state that counts, whose gain on relaxing is from there. At 0 that came to no usable end.", "With r²SCAN, VASP also relaxed the states that are stable or nearly so in a larger supercell, of 184 atoms whose images lie 13.0 Å apart, and corrected them likewise. That changed their energies by −0.28 eV at +3, −0.15 eV at +2, +0.19 eV at +1, +0.24 eV at 0 and −0.01 eV at −1. DD-RSH-CAM wasn't run in that cell, and its energies at those charges are given the same changes. A still larger cell might move a level by up to as much again, either way. Any other charge takes the change of the nearest one that was repeated.", "As the Fermi level rises through the gap, the defect's charge seems to go from +3 to +2, then +1, then −1. (+3/+2) lies 0.12 eV above the valence-band top and 3.22 eV below the conduction-band bottom. (+2/+1) lies 1.12 eV above the valence-band top and 2.21 eV below the conduction-band bottom. (+1/−1) isn't settled, and came out 3.07 eV above the valence-band top and 0.27 eV below the conduction-band bottom. It takes more than one electron at once (negative U), and there the charge 0 lies 0.22 eV higher by a hydrogen-like estimate.", "Counting from the valence-band top, the study from r²SCAN's energies, in HSE06's gap of 3.1 eV, has (+3/+2) at 0.13 eV; (+2/+1) at 1.16 eV; (+1/−1) at 3.04 eV. That puts (+3/+2) 3.01 eV, (+2/+1) 1.98 eV and (+1/−1) 0.10 eV below HSE06's conduction-band bottom. Not all of that study's levels are settled.", "At a charge of +1, it has 4 C at 2.09 to 2.50 Å and 1 Si at 2.15 Å, and one Si atom has moved 1.3 Å away from it. At a charge of +2, with one unpaired electron and 40% of the atoms' spin on one C, it has 1 C at 2.02 Å and 1 Si at 2.16 Å, and one Si atom has moved 1.3 Å away from it. At a charge of +3, it has 1 C at 1.94 Å and 1 Si at 2.17 Å, and one Si atom has moved 1.3 Å away from it. At a charge of −1, it has 4 C at 2.13 to 2.54 Å and 3 Si at 2.16 to 2.58 Å, and one Si atom has moved 1.2 Å away from it.", "In DD-RSH-CAM some of the charge is in a band at a charge of 0, so that state is left out.", "The defect's own relaxation in DD-RSH-CAM gained 0.02 eV at +3, 0.01 eV at +2, 0.01 eV at +1 and 0.02 eV at −1.", "At a charge of +2 the defect can capture an electron from the conduction-band bottom, which frees 2.21 eV. The atoms then move, by 1.2 amu^½ Å in mass-weighted distance, and give 0.74 eV to phonons, so the emission peaks at 1.47 eV. Of that relaxation, 0.08 eV is the correction for the cell's size, mostly for the ions' polarisation beyond it. The motion and its forces are only those within the cell. By the forces that set off that motion, the phonons' mean energy is 76 meV, and so the Huang–Rhys factor is 9.7. That makes the band 0.56 eV wide at half its height in the cold, and 0.59 eV at 300 K. The two states' parabolas cross 0.73 eV up, which is the classical barrier to capture without light. Any error in DD-RSH-CAM's gap passes into these energies. Stiff modes rule the phonons' mean energy, so the Huang–Rhys factor is a lower bound. This hybrid's light, as it's calculated here, wasn't checked against measurement.", "That near the valence-band top, and at so high a charge, (+3/+2) may not lie in the gap at all, given the error of the correction for the cell's size. At a charge of −1 the defect has more electrons than its kind usually holds. The extra electrons may be trapped on the host's atoms beside it, and no run shows whether they would be lower if trapped far away. The study stops at a charge of +3, though the defect may have more electrons to lose. So a level may be missing where the Fermi level is low.", "The search can miss holes that are trapped on separate anions, and the hybrid was given a further start for them only where its notes say so, on one choice of atoms. So a state with several holes may lie lower than any here, by some tenths of an eV or more, which would move or add levels on the valence band's side."]}, "run_times": ["HSE06 single point, with a search for lower states, in our DFT code (96 atoms): 147 s on 8 vCPUs (AMD EPYC).", "HSE06 relaxation, with a search for lower states, in our DFT code (96 atoms): 65 s on 8 vCPUs (AMD EPYC).", "HSE06 band edges of the host in our DFT code, 2 runs (8 atoms): 6 to 9 s each on 16 vCPUs (AMD EPYC).", "HSE06 relaxation of the host's own cell in our DFT code (8 atoms): 11 s on 8 vCPUs (AMD EPYC).", "HSE06 relaxation, with a search for lower states, in our DFT code, 3 runs (97 atoms): 13 to 27 s each on one H200.", "DD-RSH-CAM single point, with a search for lower states, in our DFT code (96 atoms): 237 s on 8 vCPUs (AMD EPYC).", "DD-RSH-CAM relaxation, with a search for lower states, in our DFT code (96 atoms): 75 s on 8 vCPUs (AMD EPYC).", "DD-RSH-CAM band edges of the host in our DFT code, 2 runs (8 atoms): 7 to 9 s each on 16 vCPUs (AMD EPYC).", "DD-RSH-CAM relaxation of the host's own cell in our DFT code (8 atoms): 19 s on 8 vCPUs (AMD EPYC).", "DD-RSH-CAM relaxation, with a search for lower states, in our DFT code, 3 runs (97 atoms): 21 to 27 s each on one H200.", "HSE06 relaxation, with a search for lower states, in our DFT code, 4 runs (97 atoms): 14 to 16 s each on one H100.", "HSE06 single point, with a search for lower states, in our DFT code (97 atoms): 9 s on one H100.", "DD-RSH-CAM relaxation, with a search for lower states, in our DFT code, 4 runs (97 atoms): 27 to 47 s each on one H100.", "DD-RSH-CAM single point, with a search for lower states, in our DFT code (97 atoms): 11 s on one H100.", "HSE06 single point of a reference in our DFT code (1 atoms): 37 s on 8 vCPUs (Intel Xeon).", "r²SCAN single point, with a search for lower states, in our DFT code, 5 runs (96 to 97 atoms): 38 to 78 s each on 8 vCPUs (AMD EPYC, AMD EPYC 9755, Intel Xeon).", "r²SCAN single point of a reference in our DFT code (1 atoms): 6 s on 8 vCPUs (Intel Xeon).", "G₀W₀ of the host in our DFT code (8 atoms): 7 s on 16 vCPUs (AMD EPYC).", "G₀W₀ of a doped supercell in our DFT code, 2 runs (97 atoms): 84 to 113 s each on 16 vCPUs (AMD EPYC, AMD EPYC 9755)."]}